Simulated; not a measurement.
{"material": "amorphous SiO₂/largely crystalline HfO₂ with an oxide layer of 75% Tb and 25% Y", "family": "dipole layers between amorphous silica and largely crystalline hafnia", "design": {"dopant": "Tb", "codopant": "Y", "share": 25}, "added_cations_1e14_per_cm2": {"Tb": 5.44, "Y": 1.81}, "method": "Learned potentials made this structure. NEP89 quenched the two films, and PET-MAD relaxed them, and then, with every mass set to 25 u, melted the middle of the stack at 5000 K, held it at 3200 K for 4.5 ps, cooled it to 1400 K in 9 ps and then to 100 K, and relaxed it. r²SCAN in our DFT code at 500 eV (PAW, Γ point, dipole correction) then relaxed it for up to 12 steps, towards 0.12 eV/Å. Atoms tagged 0 stayed where the potentials put them, and those tagged 2 moved as one body. The undoped stacks' and crystalline oxides' values were calculated beforehand in our DFT code, with the same PAW files. A threshold shift is the vacuum step of a blank, which is the same stack with a layer of HfO₂, less this stack's. The learned potential is poor for open 4f shells, so it melted Y in place of Tb, and only the DFT relaxation tells the two apart. There Tb is trivalent, with its 4f electrons held in the core, so their levels are left out of the gap.", "check_against_measurements": "This method missed its check: for six elements, differences between mean shifts were 0.32 V off, where 0.25 was allowed and predicting no change gives 0.44. That supports a large change's direction, and not its size. The other quantities are unchecked. No measured shift was compared for Tb. Measured with Y alone, in other stacks: −0.14 V for 0.1 nm of its oxide, and −0.22 V for 0.7 nm (Zheng et al., IEEE Transactions on Electron Devices, 2022).", "limits": "There is no silicon channel, gate metal or fixed charge, and the layer was put at the interface by hand. The potentials have no explicit long-range electrostatics. PET-MAD's energies favour large dipoles more than r²SCAN's do, so it probably exaggerates differences between layers. The slab's free faces can set its gap. The melt's height is fixed by an assumed volume for each oxide, which the added thickness mostly repeats.", "note": "This is one small glass. Its step scatters from glass to glass by 0.6 to 1.2 V, depending on the layer, so only the mean of many is a prediction. A state's shares are as our DFT code divides it among the atoms, and another division would give other shares.", "caution": "Some of these results are doubtful; see the notes after them.", "zero_of_the_shifts": "The blank only adds HfO₂ to HfO₂, which should shift nothing, yet its vacuum step lies 0.26 ± 0.05 V from that of the stack with no layer, for an unknown cause. So the zero of these shifts is unsure by about that much, and those from the blank were mostly more negative than the measured ones.", "threshold_shift_of_all_cells_V": {"mean": -0.45, "standard_error": 0.07, "cells": 126, "mean_from_the_stack_with_no_layer": -0.193}, "r2SCAN": {"vacuum_step_hafnia_less_silica_eV": -1.974, "slab_gap_eV": 3.503, "highest_filled_state_shares": {"Si": 0.0, "O": 0.96, "Hf": 0.03, "Tb": 0.0, "Y": 0.01}, "lowest_empty_state_shares": {"Si": 0.0, "O": 0.44, "Hf": 0.52, "Tb": 0.0, "Y": 0.04}, "threshold_shift_V": -0.168, "largest_force_left_eV_per_angstrom": 0.26, "dopants": {"Tb": {"effective_coordination_number": 5.46, "oxygen_bond_angstrom": 2.301, "share_of_its_oxygens_on_Si": 0.46, "share_of_its_oxygens_on_Hf": 0.64}, "Y": {"effective_coordination_number": 6.74, "oxygen_bond_angstrom": 2.34, "share_of_its_oxygens_on_Si": 0.47, "share_of_its_oxygens_on_Hf": 0.6}}, "Si_O_Si_bridges": 41, "oxygens_on_one_Si": 14, "O_O_bonds": 0}, "structure_from_the_learned_potentials": {"cell_angstrom": [10.5, 10.5, 29.0], "elements": "Si Si O O O Si O Si Si O O Si O O Si O O O O O O Si O O Si Si Si Si O O O Si O O O O Si O Si O O O O O Si O O O Si O O Si O Si O O Si O O O Si O Si O O O O O Si O Si O Hf O Hf O O O O O O O O O Hf Hf Hf Hf O O O O O O O Hf Hf Hf O O O O O Hf Hf O O O O Hf O Hf O O O Hf O Hf Hf O Hf O O Hf O O O O Hf Hf Hf O Hf O O O O O Hf O Hf O O O O Tb O Tb O Tb O Tb Tb Y O O O O O O O Y O Tb", "tags": "11010011101110000100101101000010011000100000001101111100010111110011101111111111112121212122211211222122222122221212212212121221212111212111122211111111111111111111", "positions_angstrom": [[9.645, 7.161, 16.571], [5.739, 7.568, 9.522], [6.332, 1.3, 5.143], [6.079, 10.284, 14.292], [5.314, 8.679, 8.351], [4.929, 1.329, 5.997], [3.723, 4.941, 12.424], [8.246, 4.688, 10.36], [8.801, 10.028, 10.269], [9.841, 3.925, 6.87], [7.286, 3.813, 11.384], [0.99, 9.334, 15.346], [2.098, 0.944, 9.9], [1.359, 10.039, 5.39], [8.41, 9.022, 7.337], [3.289, 8.158, 5.57], [5.456, 6.79, 6.367], [7.989, 6.247, 10.861], [3.045, 9.826, 7.583], [9.927, 9.384, 6.908], [4.529, 6.514, 9.933], [8.284, 3.799, 7.332], [9.334, 8.749, 11.15], [8.264, 10.46, 16.222], [10.483, 0.13, 6.035], [2.48, 5.662, 11.712], [7.74, 1.018, 5.918], [6.879, 6.454, 7.061], [4.402, 2.863, 6.077], [0.426, 1.409, 6.905], [9.982, 0.649, 9.97], [3.821, 6.833, 6.349], [3.861, 0.31, 5.307], [1.268, 4.831, 12.55], [9.805, 4.5, 10.776], [8.003, 7.577, 6.732], [0.567, 2.962, 7.297], [3.082, 6.84, 7.828], [0.688, 1.782, 10.136], [7.867, 2.301, 6.904], [8.279, 9.181, 8.93], [9.19, 0.723, 5.164], [6.716, 6.516, 8.68], [3.444, 5.372, 5.723], [4.472, 10.071, 8.356], [1.948, 3.514, 6.722], [2.342, 5.465, 15.957], [4.422, 10.482, 9.923], [2.856, 9.693, 5.953], [7.719, 7.752, 13.059], [0.959, 2.33, 11.637], [3.429, 5.78, 9.013], [6.05, 8.167, 10.962], [10.174, 5.003, 12.268], [8.104, 3.951, 8.924], [0.556, 2.949, 8.915], [3.469, 4.04, 6.672], [2.216, 7.234, 11.885], [7.447, 10.14, 6.699], [7.332, 2.38, 13.62], [7.575, 3.865, 12.995], [3.965, 1.55, 11.937], [2.553, 8.474, 12.867], [1.298, 8.889, 13.815], [3.98, 4.497, 8.178], [5.157, 0.792, 7.531], [2.308, 5.351, 10.108], [6.718, 5.021, 13.726], [3.242, 0.468, 10.927], [7.414, 4.981, 6.636], [8.715, 7.43, 11.857], [7.614, 0.293, 11.025], [6.622, 9.303, 15.821], [10.198, 8.459, 15.841], [7.96, 3.641, 18.678], [8.091, 1.564, 18.29], [9.857, 4.212, 18.042], [9.175, 4.173, 13.25], [0.404, 9.104, 18.573], [1.817, 3.458, 17.583], [5.733, 7.918, 20.113], [4.992, 5.312, 16.273], [2.38, 9.556, 23.848], [1.744, 5.42, 19.69], [2.378, 2.872, 22.323], [0.519, 4.63, 16.364], [5.877, 8.121, 22.328], [9.426, 10.375, 17.961], [4.128, 6.718, 21.842], [4.219, 4.228, 18.925], [9.379, 9.552, 23.853], [7.628, 9.24, 22.035], [2.377, 1.496, 23.795], [9.36, 7.585, 20.197], [0.013, 3.078, 15.378], [4.13, 0.207, 23.42], [4.323, 9.123, 18.971], [7.556, 7.417, 19.332], [2.378, 6.747, 23.798], [0.628, 9.24, 22.032], [0.631, 6.719, 21.841], [0.464, 1.399, 18.381], [0.628, 3.99, 22.03], [5.878, 2.873, 22.323], [7.629, 0.206, 23.421], [2.376, 4.305, 23.849], [7.627, 6.72, 21.842], [2.403, 8.245, 20.218], [4.127, 1.469, 21.839], [7.629, 5.456, 23.421], [0.631, 1.468, 21.837], [9.378, 2.872, 22.322], [8.146, 7.449, 17.168], [5.88, 4.301, 23.852], [3.034, 0.207, 18.883], [4.128, 5.456, 23.423], [7.63, 1.468, 21.838], [7.422, 0.662, 19.93], [0.629, 5.456, 23.42], [9.379, 6.743, 23.795], [0.714, 3.384, 19.328], [4.129, 3.99, 22.034], [7.688, 9.404, 18.733], [9.378, 8.122, 22.326], [2.39, 2.529, 20.214], [4.132, 9.242, 22.031], [9.378, 1.492, 23.791], [4.235, 2.083, 17.47], [2.38, 8.123, 22.325], [4.31, 2.005, 19.421], [0.629, 0.207, 23.419], [5.444, 0.177, 19.689], [3.695, 5.87, 19.772], [0.247, 6.626, 17.654], [5.878, 9.55, 23.857], [9.375, 3.118, 20.215], [9.379, 4.303, 23.85], [2.368, 9.186, 16.196], [3.662, 3.944, 16.669], [6.232, 2.632, 20.025], [0.707, 7.288, 19.499], [5.88, 1.49, 23.79], [7.629, 3.99, 22.033], [5.876, 6.742, 23.798], [3.818, 7.954, 13.749], [2.575, 2.982, 13.014], [7.241, 5.514, 18.822], [8.654, 2.046, 15.466], [3.781, 7.138, 18.306], [2.194, 1.152, 16.803], [6.042, 7.49, 15.178], [3.829, 7.31, 15.975], [6.178, 0.794, 12.418], [1.144, 0.11, 20.081], [9.383, 0.139, 20.075], [9.99, 6.589, 12.431], [9.478, 5.866, 15.619], [0.471, 0.346, 15.656], [3.042, 2.697, 15.168], [5.089, 9.186, 17.139], [7.622, 3.581, 16.663], [5.745, 6.977, 12.83], [2.854, 9.741, 11.914], [7.088, 5.603, 15.873]]}, "structure_after_r2SCAN": {"cell_angstrom": [10.5, 10.5, 29.0], "elements": "Si Si O O O Si O Si Si O O Si O O Si O O O O O O Si O O Si Si Si Si O O O Si O O O O Si O Si O O O O O Si O O O Si O O Si O Si O O Si O O O Si O Si O O O O O Si O Si O Hf O Hf O O O O O O O O O Hf Hf Hf Hf O O O O O O O Hf Hf Hf O O O O O Hf Hf O O O O Hf O Hf O O O Hf O Hf Hf O Hf O O Hf O O O O Hf Hf Hf O Hf O O O O O Hf O Hf O O O O Tb O Tb O Tb O Tb Tb Y O O O O O O O Y O Tb", "tags": "11010011101110000100101101000010011000100000001101111100010111110011101111111111112121212122211211222122222122221212212212121221212111212111122211111111111111111111", "positions_angstrom": [[9.798, 6.664, 16.064], [5.736, 7.59, 9.514], [6.332, 1.3, 5.143], [5.808, 9.958, 13.941], [5.314, 8.679, 8.351], [4.929, 1.329, 5.997], [3.578, 4.955, 12.361], [8.095, 4.711, 10.336], [8.878, 9.924, 10.266], [9.841, 3.925, 6.87], [7.123, 3.687, 11.158], [1.034, 8.999, 15.022], [2.106, 0.975, 9.706], [1.359, 10.039, 5.39], [8.41, 9.022, 7.337], [3.289, 8.158, 5.57], [5.456, 6.79, 6.367], [7.693, 6.209, 11.052], [3.045, 9.826, 7.583], [9.927, 9.384, 6.908], [4.537, 6.509, 9.956], [8.284, 3.799, 7.332], [9.287, 8.587, 11.172], [8.306, 10.044, 15.635], [10.483, 0.13, 6.035], [2.283, 5.562, 11.636], [7.74, 1.018, 5.918], [6.879, 6.454, 7.061], [4.402, 2.863, 6.077], [0.426, 1.409, 6.905], [10.072, 0.469, 9.857], [3.821, 6.833, 6.349], [3.861, 0.31, 5.307], [1.087, 4.718, 12.47], [9.663, 4.647, 10.729], [8.003, 7.577, 6.732], [0.567, 2.962, 7.297], [3.082, 6.84, 7.828], [0.66, 1.705, 10.036], [7.867, 2.301, 6.904], [8.279, 9.181, 8.93], [9.19, 0.723, 5.164], [6.716, 6.516, 8.68], [3.444, 5.372, 5.723], [4.472, 10.071, 8.356], [1.948, 3.514, 6.722], [2.466, 4.92, 15.423], [4.495, 10.591, 9.895], [2.856, 9.693, 5.953], [7.568, 7.854, 13.162], [0.818, 2.166, 11.563], [3.424, 5.771, 9.01], [5.996, 8.275, 10.94], [9.977, 4.867, 12.298], [8.104, 3.951, 8.924], [0.556, 2.949, 8.915], [3.469, 4.04, 6.672], [1.856, 7.108, 11.721], [7.447, 10.14, 6.699], [7.133, 2.007, 13.27], [7.373, 3.509, 12.747], [3.741, 1.429, 11.916], [2.485, 8.361, 12.527], [1.334, 9.056, 13.442], [3.98, 4.497, 8.178], [5.157, 0.792, 7.531], [2.268, 5.275, 10.022], [6.568, 4.691, 13.471], [3.15, 0.441, 10.786], [7.414, 4.981, 6.636], [8.568, 7.385, 11.985], [7.769, 0.25, 11.04], [6.768, 8.811, 15.064], [10.369, 7.907, 15.248], [8.126, 3.169, 18.156], [8.268, 1.106, 17.795], [10.009, 3.708, 17.573], [8.996, 3.781, 13.056], [0.487, 8.64, 18.061], [1.952, 3.02, 17.17], [5.895, 7.412, 19.608], [5.07, 4.886, 16.049], [2.522, 9.074, 23.375], [1.886, 4.976, 19.224], [2.519, 2.389, 21.849], [0.678, 4.137, 15.903], [6.019, 7.638, 21.855], [9.565, 9.979, 17.391], [4.27, 6.235, 21.369], [4.343, 3.77, 18.547], [9.521, 9.07, 23.38], [7.769, 8.757, 21.562], [2.519, 1.013, 23.322], [9.497, 7.078, 19.706], [0.343, 2.651, 14.724], [4.272, -0.276, 22.946], [4.557, 8.669, 18.436], [7.722, 6.989, 18.783], [2.52, 6.264, 23.324], [0.77, 8.757, 21.559], [0.773, 6.236, 21.368], [0.644, 0.972, 18.004], [0.77, 3.507, 21.556], [6.02, 2.39, 21.849], [7.771, -0.277, 22.948], [2.518, 3.822, 23.376], [7.768, 6.237, 21.368], [2.48, 7.802, 19.768], [4.269, 0.986, 21.365], [7.77, 4.973, 22.948], [0.772, 0.985, 21.364], [9.52, 2.389, 21.849], [8.313, 7.027, 16.638], [6.021, 3.818, 23.378], [3.216, -0.273, 18.442], [4.27, 4.973, 22.95], [7.771, 0.985, 21.365], [7.615, 0.198, 19.447], [0.771, 4.973, 22.947], [9.52, 6.26, 23.322], [0.845, 2.89, 18.902], [4.27, 3.508, 21.561], [7.87, 8.948, 18.255], [9.52, 7.639, 21.853], [2.546, 2.069, 19.766], [4.273, 8.76, 21.558], [9.52, 1.009, 23.318], [4.45, 1.617, 17.115], [2.521, 7.64, 21.852], [4.48, 1.508, 19.047], [0.771, -0.276, 22.945], [5.627, -0.306, 19.282], [3.824, 5.438, 19.324], [0.417, 6.155, 17.139], [6.019, 9.067, 23.383], [9.482, 2.662, 19.753], [9.521, 3.82, 23.376], [2.439, 8.805, 15.8], [3.815, 3.454, 16.364], [6.405, 2.175, 19.562], [0.846, 6.83, 18.992], [6.021, 1.008, 23.316], [7.771, 3.508, 21.559], [6.017, 6.259, 23.324], [3.729, 7.734, 13.347], [2.351, 2.829, 13.035], [7.406, 5.07, 18.175], [8.779, 1.643, 14.811], [3.827, 6.717, 17.86], [2.426, 0.658, 16.447], [5.891, 6.963, 14.743], [3.849, 6.849, 15.566], [5.925, 0.296, 12.004], [1.26, -0.414, 19.604], [9.536, -0.321, 19.616], [9.691, 6.417, 12.659], [9.613, 5.335, 15.176], [0.404, -0.106, 15.595], [3.222, 2.152, 14.914], [5.339, 8.676, 16.663], [7.809, 3.099, 16.136], [5.574, 6.596, 12.536], [2.852, 9.496, 11.447], [7.132, 5.189, 15.599]]}, "notes_on_the_results": {"known_limit": "Where our DFT code holds a lanthanide's 4f shell in the core, it uses pslibrary's PAW files with an added f projector. That projector was set by agreement with VASP, so a repeat in VASP isn't wholly independent. "}, "run_times": ["melt and quench of 2 cells with the learned potential PET-MAD, 64 runs (164 atoms): 2,499 to 4,549 s each on 4 vCPUs (AMD EPYC, Intel Xeon).", "r²SCAN relaxation in our DFT code, 127 runs (164 atoms): 147 to 1,082 s each on 16 vCPUs (AMD EPYC, Intel Xeon).", "HSE06 single point in our DFT code, 4 runs (164 atoms): 562 to 1,181 s each on 16 vCPUs (AMD EPYC, Intel Xeon)."]}